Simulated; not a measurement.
{"formula": "Bi2MgS4", "space_group": "Fd-3m", "property": "refractive index and optical absorption", "method": {"name": "r²SCAN+rVV10 by independent particles, moved to HSE06's gap, without excitons, local fields, phonons or spin–orbit coupling", "program": "dft", "known_error": "In our tests on 54 crystals with direct gaps over 1.2 eV, it missed the refractive index measured below the gap by 3% on average, while Abbe numbers were about a quarter too high, and absorption near the edge was often only half the measured."}, "notes": ["If p, d or f levels of Bi form a band edge, spin–orbit coupling mixes them, which can brighten a weak or forbidden transition, though not one that parity forbids.", "The onsets share the error of HSE06's gap. In our tests on 56 compounds of Tl, Pb or Bi, HSE06 without spin–orbit coupling missed the measured gap by 0.5 eV on average, and was usually too wide.", "Coordinates of k are in the reciprocal axes of the conventional cell.", "The remaining notes are on the crystal's structure and ground state.", "Without spin–orbit coupling, the gap in r²SCAN+rVV10 of a compound of Pb, Bi or Po can be far wider than the real one, as it is in PbTe and Bi₂Te₃.", "With spin–orbit coupling a gap in r²SCAN+rVV10 is usually too narrow, so it needn't be nearer the real one than the gap without."], "caution": "Some of these results are doubtful; see the notes after them.", "values": {"refractive_index_at_long_wavelengths": 2.89, "electronic_permittivity": 8.33, "refractive_index_at_589_nm": 3.2, "abbe_number": null, "onset_of_direct_absorption_at_1_per_μm_eV": 2.88, "onset_above_band_gap_eV": 0.6, "onset_of_direct_absorption_at_10_per_μm_eV": 3.12, "direct_absorption_at_589_nm_per_μm": 0, "efficiency_of_an_ideal_solar_cell_0.5_μm_thick_by_direct_absorption_percent": 4.5}, "structure": {"origin_choice": 2, "cell": {"a": 11.312}, "sites": [["Bi", "16c", 0, 0, 0], ["Mg", "8b", 0.375, 0.375, 0.375], ["S", "32e", 0.2484, 0.2484, 0.2484]], "relaxed_in": "r²SCAN+rVV10", "starting_structure": "a calculated one, made by putting other elements into a structure from the Materials Project or the Crystallography Open Database and relaxing it with the learned potential PET-OMat"}, "ground_state": {"method": "r²SCAN+rVV10", "program": "dft", "energy_above_hull_meV_per_atom": 63, "magnetic_order": "none"}, "notes_on_the_results": {"notes": ["Every transition is moved up by 0.37 eV, which makes the least direct gap 2.87 eV, as in HSE06. The band gap in HSE06 is 2.28 eV, and without phonons nothing is absorbed between the two.", "The transition across r²SCAN+rVV10's least direct gap, at a point near k = (0.44, 0.44, 0.44), is weak: its Kane energy 2|p|²/m is 0.74 eV, as a mean over polarisations. The first transition at that point whose mean Kane energy is 1 eV or more lies 0.16 eV higher.", "Up to 10 eV, the mean ε₂, smoothed by 0.1 eV, has peaks of 23 at 4.3 eV and 4.3 at 9.2 eV.", "The index rises by 0.3060 from 656 to 486 nm, for an Abbe number of 7.2, which doesn't count, since with phonons the crystal would absorb some of that light across its indirect gap.", "Sunlight (AM1.5G) offers 9.2 mA/cm² above the band gap of 2.28 eV, of which a film 500 nm thick on a mirror, with no reflection at its front, absorbs 2.5 by direct transitions. With only the radiative loss of a perfect absorber with that gap, a film's efficiency would be 4.5%. With so indirect a gap a real film also absorbs with a phonon's help, as silicon does, and could be far more efficient.", "Spin–orbit coupling, which is left out, narrows the least direct gap by 0.57 eV, and may move the onsets by as much. A solar cell's efficiency could be far from this one.", "The remaining notes are on the crystal's structure and ground state.", "Another structure of this formula, one from OQMD in space group C2/m, lies 63 meV per atom below the crystal."]}, "run_times": {"this_property": ["HSE06 single point with band energies, 2 runs (14 atoms, 3×3×3 k-mesh): 11 s (bands at 1 k-point) and 16 s (bands at 4 k-points) on 16 vCPUs (AMD EPYC).", "r²SCAN+rVV10 single point with independent-particle optics (14 atoms, 4×4×4 k-mesh, 130 bands, k·p interpolation between the k-points): 36 s on 4 vCPUs (Intel Xeon).", "r²SCAN+rVV10 single point with independent-particle optics (14 atoms, 4×4×4 k-mesh, 1 k-point for the optics, 29 empty bands): 26 s on 4 vCPUs (Intel Xeon).", "Together these used 11 vCPU-minutes."]}}